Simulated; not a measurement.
{"defect": "interstitial H", "place": "6.5 Å into the amorphous Al₂O₃ from interface 1, monolayer MoS₂ under amorphous Al₂O₃", "stack": "amorphous Al₂O₃ on monolayer MoS₂", "series": ["interstitial H in a stack of amorphous Al₂O₃ on monolayer MoS₂, by its depth at interface 2, monolayer MoS₂ over amorphous Al₂O₃"], "model": "The clean cell has 210 atoms and is 12.7 × 11.0 Å in the plane. It repeats 6 Å of monolayer MoS₂ and 13 Å of amorphous Al₂O₃, with no vacuum. The periodic stack alternates unstrained monolayer MoS₂ with amorphous Al₂O₃, whose outermost O atoms are 11 Å apart, across van der Waals gaps. The oxide's faces have 2.9 hydroxyl groups per nm². The oxide was melted and quenched alone, between flat walls, on the learned potential NEP89, and then annealed on the learned potential PET-MAD, while a restraint kept the film from polarising along the normal. This one was chosen from 8 that r²SCAN+rVV10 relaxed, by their energies, gaps, built-in fields and odd coordinations. r²SCAN+rVV10 aged it by keeping whichever of 168 local disturbances lowered it, and relaxed its atoms and its period. It is one model of many possible local structures. The disorder of so small a cell leaves a built-in field of about 0.4 V/nm in the film, in HSE06, which shifts its levels with depth.", "method": "Plane-wave PAW DFT in our DFT code, with waves that fade out about a cutoff of 510 eV and end at 561, the one k-point (¼, ¼, ¼) and 0.01 eV of Gaussian smearing. The meta-GGA r²SCAN and the screened hybrid HSE06 each relaxed all the atoms, at a fixed lattice. In this stack r²SCAN has rVV10 and HSE06 has D3(BJ), and the others have no dispersion. In the model that corrects for periodic images, the sheet has its bulk crystal's permittivities over one layer's spacing, and a further 0.6 Å of vacuum, with smoothed edges, parts it from the insulator on each side. That width was fitted to the far atoms' potentials in 58 charged states of such stacks with glasses, and in five with h-BN. The learned potential PET-MAD, which knows no charge, relaxed 70 starts near this site and proposed 29 forms. Rough neutral single points, and then the relaxed states' orbitals, suggested which charges could be stable with the Fermi level between about -0.8 and 3.7 eV on HSE06's scale below. No charge past ±4 was tried, nor past ±2 in a cell that differs from the clean one only by an O atom or an added H. r²SCAN relaxed the likeliest forms, and some that were built by rule, with the charge +1, 0 or −1. In each charge that it held, it also relaxed any new form among the lowest two that another learned potential found from those forms and 32 or more distortions. That search had two rounds, whose starts and forms are counted together, repeats included. The second had more and other distortions, and handed up to twice as many forms to r²SCAN. HSE06 relaxed the lowest of them and further starts, with the charge +1, 0 or −1. Each charge's lowest state was then solved again, in every functional, with a free spin and a search for lower electronic states. A charge counts only if it stays at the defect. Its periodic images are removed by this study's own solution of Komsa and Pasquarello's model, with a Gaussian charge and a fitted dipole between layers of calculated permittivity, lined up at the far atoms. As a check, HSE06 relaxed each state again in a cell of twice the area, without that search. A layer's band edges are calculated apart, in the same functional on a k-mesh, and lined up by the potential at its inner atoms. They are the bulk material's, and lack a thin layer's confinement, though a monolayer's are those of the lone sheet. A crystal's have r²SCAN's shift from spin–orbit coupling, which nothing else has, and a glass's lie in the tails of its bands. No energy has vibrations or temperature.", "known_errors": "Against 10 measured levels of dangling bonds at Si and SiC under SiO₂, HSE06 was 0.58 eV off on average (28% of the gap). That failed our check, as it did no better between like cases than predicting no change. On Si its +1/0 levels were on average 0.31 eV too low (28%), and its 0/−1 levels 0.13 eV too high (12%). On SiC those of a C adatom over a second-layer C, which may not be the measured centre, were 2.01 eV too high (62%). Against 46 measured levels of main-group defects in bulk crystals, placed in the middle of such stacks' channels, HSE06 gave a value for 43, and was 0.13 eV off on average (7% of the gap). That missed our marks, but beat predicting no change between like cases. Against 24 measured levels of transition metals placed likewise, HSE06 was 0.18 eV off on average (13% of the gap). That passed our check. Against 9 measured levels in insulators, which are less surely assigned, HSE06 gave a value for 7, and was 0.54 eV off on average (8% of the insulator's calculated gap), mostly too low. That missed our marks, but beat predicting no change between like cases. Against 36 measured valence offsets at insulators, HSE06 was 0.73 eV off on average (36% of their size), mostly too low. That missed our marks, but beat predicting no change between like cases. HSE06's isotropic hyperfine couplings were a median of 22% from 9 measured ones. That missed our marks, but beat predicting no change between like cases. This stack's HSE06 barrier for holes from MoS₂ into amorphous Al₂O₃, as a mean over its interfaces, is 2.48 eV (75%) under one laboratory's measurement, which was probably on sapphire. A 4×4 k-mesh moved r²SCAN's formation energies of seven defects by up to 0.03 eV (about 1%) in a stack on Si that is 12 Å wide, and a Si vacancy's by 0.18 eV (about 5%) in one of 11 Å. The search for forms had one round unless the method says two, and it can miss a lower one, above all in a glass. After one round, a harder search put some charge over 0.1 eV lower in r²SCAN in 18 of 70 random defects, by 0.55 eV on average (19% of those formation energies) and up to 1.3. After two, a third round did so in 8 of 50 others, by 0.47 eV on average (23% of those formation energies) and up to 1.0. A state with fewer than two unpaired electrons had our DFT code's light search for lower electronic states, and its standard one lowered none of 180 such states. In 139 defects, VASP's r²SCAN levels on the same structures differed by 0.02 eV on average (0.8% of the first layer's HSE06 gap).", "notes": ["The defect may have further levels in its own layer's wider gap, since a charge whose orbital lies in the bands of monolayer MoS₂ can't be kept on it here.", "In charge −1 it lies 5.2 Å into the amorphous Al₂O₃ from interface 2, monolayer MoS₂ over amorphous Al₂O₃.", "At a level outside the gap of monolayer MoS₂, one of the two charges would in time give its carrier to those bands. It stays at the defect here, since this thin cell's gap is wider or its own atoms hold it."], "conventions": "Edges, levels and orbitals count from each functional's own valence edge of monolayer MoS₂, where that layer comes nearest to the defect. A formation energy has the Fermi level there, and exchanges atoms with H₂ molecules. Atoms keep their numbers in the clean stack. The near atoms' places count from the defect's centre, with z across the layers. Each is at its periodic image nearest that, so a bond may cross the cell's edge. An IAO charge is an atom's charge in our DFT code's intrinsic atomic orbitals. A distortion leaves out any shift of the whole sheet against the film.", "band_edges_eV": {"HSE06": {"monolayer MoS₂": {"valence": 0.0, "conduction": 2.12}, "amorphous Al₂O₃": {"valence": -0.83, "conduction": 4.6}}, "HISS": {"monolayer MoS₂": {"valence": 0.0, "conduction": 2.14}, "amorphous Al₂O₃": {"valence": -1.36, "conduction": 5.15}}, "TASK": {"monolayer MoS₂": {"valence": 0.0, "conduction": 1.76}, "amorphous Al₂O₃": {"valence": -0.31, "conduction": 5.8}}, "r²SCAN": {"monolayer MoS₂": {"valence": 0.0, "conduction": 1.73}, "amorphous Al₂O₃": {"valence": -0.33, "conduction": 3.96}}}, "lowest held charges as the Fermi level rises through the gap of monolayer MoS₂": {"HSE06": ["+1"], "HISS": ["+1"], "TASK": ["+1"], "r²SCAN": ["+1"]}, "charge_transition_levels": [{"charges": "+1/−1", "eV": {"HSE06": 2.25, "HISS": 2.46, "TASK": 1.96, "r²SCAN": 1.86}, "against monolayer MoS₂": {"over the conduction edge": ["HSE06", "HISS", "TASK", "r²SCAN"]}, "in_HSE06": {"both_charges_can_be_the_lowest": true, "mass_weighted_distortion_angstrom_root_u": 13.0, "note": "The two charges differ in their bonds, so the distortion and any relaxation energy include that rebonding, which may have a barrier.", "from the edges of monolayer MoS₂, eV": {"over_valence": 2.25, "under_conduction": -0.13}, "from the edges of amorphous Al₂O₃, eV": {"over_valence": 3.08, "under_conduction": 2.36}, "eV in a cell of twice the area": 2.2}}], "charge_states": [{"charge": "+1", "formation_energy_eV": {"HSE06": -1.96, "HISS": -2.08, "r²SCAN": -1.5}, "in_HSE06": {"net_spin_moment_mu_B": 0, "atoms": [{"atom": "H211", "bonds_angstrom": {"O173": 1.018}, "iao_charge": 0.38}, {"atom": "Al56", "bonds_angstrom": {"O185": 1.732, "O165": 1.743, "O176": 1.779, "O170": 1.802}, "bond_angles_degrees": [89.7, 92.8, 107.7, 116.3, 119.9, 127.0], "iao_charge": 1.33, "iao_charge_in_the_clean_stack": 1.31}, {"atom": "O153", "bonds_angstrom": {"Al71": 1.753, "Al54": 1.773, "Al104": 1.972}, "bond_angles_degrees": [102.9, 125.0, 130.1], "iao_charge": -0.89, "iao_charge_in_the_clean_stack": -0.88}, {"atom": "Al65", "bonds_angstrom": {"O150": 1.757, "O177": 1.76, "O131": 1.82, "O159": 1.843}, "bond_angles_degrees": [85.9, 94.5, 98.0, 116.3, 117.6, 142.1], "iao_charge": 1.35, "iao_charge_in_the_clean_stack": 1.38}, {"atom": "O175", "bonds_angstrom": {"Al94": 1.732, "Al67": 1.742}, "bond_angles_degrees": [130.0], "iao_charge": -0.89, "iao_charge_in_the_clean_stack": -0.88}, {"atom": "Al73", "bonds_angstrom": {"O139": 1.751, "O120": 1.843, "O177": 1.855, "O111": 1.911, "O144": 1.93}, "iao_charge": 1.32, "iao_charge_in_the_clean_stack": 1.29}, {"atom": "O190", "bonds_angstrom": {"Al103": 1.752, "Al80": 1.775, "Al97": 1.837}, "bond_angles_degrees": [115.5, 116.7, 121.2], "iao_charge": -0.9, "iao_charge_in_the_clean_stack": -0.88}, {"atom": "Al80", "bonds_angstrom": {"O155": 1.771, "O190": 1.775, "O125": 1.794, "O149": 1.83}, "bond_angles_degrees": [102.4, 104.0, 108.7, 109.0, 115.5, 116.3], "iao_charge": 1.33, "iao_charge_in_the_clean_stack": 1.3}], "new_bonds_angstrom": {"Al65–O159": 1.84, "O173–H211": 1.02}, "broken_bonds_angstrom": {"Al56–O153": 2.53, "Al65–O175": 2.6, "Al73–O190": 2.85, "Al80–O120": 2.83, "Al80–O126": 3.26, "Al103–O159": 2.9, "Al104–O173": 2.5}, "largest_move_of_a_host_atom_angstrom": {"within 5 Å": 0.61, "beyond": 0.94}, "included_correction_for_periodic_images_eV": 0.13, "near_atoms_angstrom": {"H211": [0.0, 0.0, 0.0], "O173": [0.34, -0.8, -0.52], "O175": [-0.86, 0.87, 0.82], "Al67": [-1.7, -0.52, 1.45], "Al71": [2.01, -0.61, -1.03], "Al77": [-1.08, -1.5, -1.61], "O198": [-2.06, -1.67, -0.01], "Al94": [0.0, 2.13, 1.64], "O131": [-1.45, 0.14, -2.28], "O165": [1.71, -0.93, 2.09], "O177": [-0.18, 2.35, -1.63], "Al65": [-1.81, 1.72, -1.45], "O113": [-0.52, -2.23, 1.8], "O185": [2.87, 0.52, -0.01], "Al104": [1.27, -2.42, 1.14], "O139": [1.37, 2.66, 0.71], "O153": [2.63, -2.06, -0.25], "O125": [0.4, -2.41, -2.41], "Al56": [3.21, -0.3, 1.48], "O150": [-3.21, 1.78, -0.39], "Al73": [0.9, 3.55, -0.73], "O155": [0.89, -3.87, 0.04], "O144": [2.03, 3.13, -2.24], "Al80": [1.2, -3.84, -1.7], "O111": [-0.76, 4.39, -0.31], "O159": [-2.7, 2.99, -2.46], "O170": [3.53, 0.45, 3.09], "Al54": [3.87, -3.2, -0.79], "O176": [4.63, -1.37, 1.6], "O120": [2.21, 4.82, -0.44], "O149": [2.96, -3.84, -2.21], "O190": [0.22, -5.18, -2.33], "Al103": [-1.34, 5.42, -1.65], "Al97": [0.46, 5.43, -4.12]}}, "change of HSE06's formation energy in a cell of twice the area, eV": 0.14, "higher_forms_without_the_electronic_search": {"HSE06": [{"eV_higher": 0.18, "net_spin_moment_mu_B": 0, "new_bonds_angstrom": {"Al58–O141": 2.04, "Al67–O150": 1.79, "Al67–O173": 1.83, "Al76–O175": 1.95, "Al79–O175": 1.81, "Al94–O150": 1.76, "O128–H211": 0.97}, "broken_bonds_angstrom": {"Al56–O153": 2.37, "Al67–O128": 2.95, "Al67–O175": 3.85, "Al73–O190": 2.57, "Al76–O150": 4.53, "Al79–O150": 3.71, "Al80–O120": 2.58, "Al80–O126": 3.04, "Al94–O175": 3.78}}], "r²SCAN": [{"eV_higher": 0.18, "net_spin_moment_mu_B": 0, "new_bonds_angstrom": {"Al58–O141": 2.05, "Al67–O150": 1.79, "Al67–O173": 1.83, "Al76–O175": 1.96, "Al79–O175": 1.82, "Al94–O150": 1.76, "O128–H211": 0.97}, "broken_bonds_angstrom": {"Al56–O153": 2.42, "Al67–O128": 2.95, "Al67–O175": 3.86, "Al73–O190": 2.6, "Al76–O150": 4.53, "Al79–O150": 3.7, "Al80–O120": 2.61, "Al80–O126": 3.09, "Al94–O175": 3.79}}, {"eV_higher": 0.43, "net_spin_moment_mu_B": 0, "new_bonds_angstrom": {"Al65–O159": 1.82, "O150–H211": 1.29, "O175–H211": 1.1}, "broken_bonds_angstrom": {"Al56–O153": 2.5, "Al65–O175": 2.91, "Al73–O190": 2.89, "Al76–O150": 2.63, "Al80–O120": 2.89, "Al80–O126": 3.3, "Al103–O159": 2.89}}, {"eV_higher": 0.47, "net_spin_moment_mu_B": 0, "new_bonds_angstrom": {"O150–H211": 0.97}, "broken_bonds_angstrom": {"Al76–O150": 2.3}}, {"eV_higher": 0.67, "net_spin_moment_mu_B": 0, "new_bonds_angstrom": {"O111–H211": 1.02}, "broken_bonds_angstrom": {"Al73–O111": 2.62, "Al78–O139": 2.69}}, {"eV_higher": 0.85, "net_spin_moment_mu_B": 0, "new_bonds_angstrom": {"Al58–O141": 2.06, "Al65–O159": 1.99, "Al67–O173": 2.16, "O175–H211": 0.99}}, {"eV_higher": 0.9, "net_spin_moment_mu_B": 0, "new_bonds_angstrom": {"O151–H211": 0.98}}]}}, {"charge": "−1", "formation_energy_eV": {"HSE06": 2.54, "HISS": 2.84, "r²SCAN": 2.22}, "in_HSE06": {"net_spin_moment_mu_B": 0, "atoms": [{"atom": "H211", "bonds_angstrom": {"Al79": 1.654, "Al89": 1.733}, "bond_angles_degrees": [110.3], "iao_charge": -0.26}, {"atom": "Al99", "bonds_angstrom": {"O154": 1.742, "O122": 1.76, "O129": 1.766, "O184": 1.783}, "bond_angles_degrees": [99.1, 100.5, 104.8, 114.7, 114.9, 118.9], "iao_charge": 1.35, "iao_charge_in_the_clean_stack": 1.33}, {"atom": "O137", "bonds_angstrom": {"Al108": 1.89, "Al105": 1.915, "Al64": 2.068, "Al102": 2.145}, "bond_angles_degrees": [87.4, 88.7, 89.2, 89.4, 134.5, 138.0], "iao_charge": -0.88, "iao_charge_in_the_clean_stack": -0.88}, {"atom": "Al100", "bonds_angstrom": {"O157": 1.738, "O170": 1.763, "O166": 1.779, "O112": 1.922}, "bond_angles_degrees": [85.1, 89.7, 108.0, 108.2, 123.1, 135.5], "iao_charge": 1.34, "iao_charge_in_the_clean_stack": 1.35}, {"atom": "O145", "bonds_angstrom": {"Al75": 1.839, "Al78": 1.892, "Al68": 1.911}, "bond_angles_degrees": [95.7, 107.8, 140.0], "iao_charge": -0.87, "iao_charge_in_the_clean_stack": -0.83}], "new_bonds_angstrom": {"Al79–H211": 1.65, "Al89–H211": 1.73}, "broken_bonds_angstrom": {"Al99–O137": 2.47, "Al100–O145": 2.69}, "largest_move_of_a_host_atom_angstrom": {"within 5 Å": 0.56, "beyond": 0.58}, "included_correction_for_periodic_images_eV": 0.11, "near_atoms_angstrom": {"O173": [0.39, -1.15, -0.38], "O175": [-0.94, 1.01, 0.64], "Al71": [1.9, -0.47, -0.83], "Al67": [-1.58, -0.53, 1.34], "Al65": [-1.5, 1.41, -1.05], "O131": [-1.21, 0.02, -2.15], "Al77": [-0.95, -1.69, -1.56], "O198": [-2.06, -1.74, -0.03], "Al94": [-0.05, 2.3, 1.46], "Al104": [1.16, -2.27, 1.04], "O165": [1.65, -0.83, 2.16], "O185": [2.81, 0.72, 0.11], "O113": [-0.59, -2.23, 1.81], "O177": [-0.28, 2.44, -1.79], "O139": [1.24, 2.95, 0.49], "O153": [2.78, -1.75, 0.07], "Al78": [2.54, 3.08, 2.02], "Al79": [-4.4, 1.12, 0.55], "O170": [3.59, 0.49, 3.1], "H211": [-3.91, 2.18, 1.73], "O184": [-4.47, -2.87, -0.84], "O145": [4.37, 2.76, 1.66], "Al102": [-2.75, -2.11, -4.2], "Al108": [-3.38, -3.77, -2.05], "O122": [5.58, -2.46, -0.51], "O112": [-5.87, 0.75, 2.01], "Al100": [5.33, 0.79, 3.22], "Al89": [-5.04, 2.19, 3.04], "Al75": [5.61, 3.03, 0.33], "O137": [-4.38, -3.37, -3.6], "O154": [-6.03, -1.23, -2.75], "Al99": [-5.95, -2.69, -1.81], "Al68": [5.02, 3.59, 3.25], "O166": [6.09, -0.63, 3.97], "Al105": [-3.52, -4.83, -4.5], "O157": [5.99, 2.21, 3.98], "O129": [6.06, -4.12, -2.6], "Al64": [-6.2, -4.0, -4.36]}}, "change of HSE06's formation energy in a cell of twice the area, eV": 0.03, "higher_forms_without_the_electronic_search": {"r²SCAN": [{"eV_higher": 1.75, "net_spin_moment_mu_B": 0, "new_bonds_angstrom": {"Al49–O129": 2.09, "Al65–O111": 2.02, "Al66–O116": 2.19, "Al66–H211": 1.77, "Al73–H211": 1.73, "Al99–O135": 2.06, "Al103–O177": 2.08}, "broken_bonds_angstrom": {"Al52–O163": 3.09, "Al73–O111": 2.83, "Al80–O190": 2.35, "Al103–O116": 2.86}}, {"eV_higher": 1.8, "net_spin_moment_mu_B": 0, "new_bonds_angstrom": {"Al58–O141": 2.18, "Al65–H211": 1.62, "Al67–O173": 2.08, "Al71–O131": 1.96}, "broken_bonds_angstrom": {"Al65–O131": 3.15}}, {"eV_higher": 1.98, "net_spin_moment_mu_B": 0, "new_bonds_angstrom": {"Al65–H211": 1.81, "Al66–H211": 1.83, "Al94–H211": 1.82}, "broken_bonds_angstrom": {"Al73–O190": 2.75, "Al80–O120": 2.76, "Al80–O126": 3.15}}]}}], "charges_tried_and_not_held": {"HSE06": {"0": "a hole lay in the stack's own filled states, wholly or in part"}, "r²SCAN": {"0": "an electron lay in the stack's own empty states, wholly or in part"}}, "agreement_of_the_functionals": {"formation_energies_of_one_sign": "2 of 2"}, "run_times": ["r²SCAN relaxation in our DFT code, 26 runs (210 to 211 atoms): 71 to 1,957 s each on 16 vCPUs (AMD EPYC, AMD EPYC 9755, Intel Xeon, Intel Xeon 6975P-C).", "search of the defect's forms with the learned potential PET-MAD, 2 runs (211 atoms): 193 to 318 s each on 16 vCPUs (AMD EPYC, Intel Xeon).", "r²SCAN single point with a search for lower states in our DFT code, 3 runs (210 to 211 atoms): 210 to 369 s each on 16 vCPUs (AMD EPYC, Intel Xeon).", "r²SCAN rough single points on the proposed forms in our DFT code, 8 runs (211 atoms): 56 to 134 s each on 16 vCPUs (AMD EPYC, AMD EPYC 9755, Intel Xeon, Intel Xeon 6975P-C).", "relaxations with a learned potential, and not DFT, 4 runs (211 atoms): 8 to 14 s each on one shared H100.", "HSE06 relaxation in our DFT code, 5 runs (210 to 211 atoms): 351 to 791 s each on 16 vCPUs (AMD EPYC, Intel Xeon).", "HSE06 single point with a search for lower states in our DFT code (210 atoms): 40 s on one H200.", "HSE06 single point with a search for lower states in our DFT code, 2 runs (211 atoms): 1,162 to 1,238 s each on 16 vCPUs (AMD EPYC).", "HISS single point with a search for lower states in our DFT code, 2 runs (211 atoms): 2,037 to 5,269 s each on 16 vCPUs (AMD EPYC 9755, Intel Xeon Platinum 8259CL).", "HISS single point with a search for lower states in our DFT code (210 atoms): 93 s on one H200.", "TASK single point with a search for lower states in our DFT code, 3 runs (210 to 211 atoms): 315 to 422 s each on 16 vCPUs (AMD EPYC, AMD EPYC 9755).", "HSE06 relaxation in our DFT code (420 atoms): 94 s on one H200.", "HSE06 relaxation in our DFT code, 2 runs (421 atoms): 1,109 to 1,172 s each on 32 vCPUs (AMD EPYC, Intel Xeon)."]}